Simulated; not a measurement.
{"formula": "La2GeI2", "space_group": "R-3m", "property": "point defect", "of": {"defect": "V on La's site"}, "method": {"name": "r²SCAN+rVV10 supercell at one k-point, searched from several starting structures in PBEsol, corrected for its size, and set against HSE06's band edges", "program": "VASP 6.6.1, with our DFT code for the band edges and the permittivity, and pydefect 0.10.1 for the correction", "known_error": "Twenty-nine levels of Ti to Cu, nearly all in tetrahedral semiconductors, were 0.2 eV from measured ones on average, but both in gaps of over 3.5 eV were 0.8 too high; formation energies were 0.5 eV off for Schottky and Frenkel pairs, nearly all in halides, and a like calculation of neutral oxygen vacancies was 0.8 eV off."}, "notes": ["Charges from +2 to −2 were calculated, in a supercell of 50 atoms whose images lie 11.8 Å apart. There, at one mean-value k-point, away from Γ, VASP relaxed 27 defect structures with PBEsol, and then, with r²SCAN+rVV10, the best at each charge that the defect held. A relaxation stops, often at its first step in the second functional, once it is predicted to gain under 4 meV more in the first or 8 meV in the second, and that gain is counted. One that runs out of steps may have up to 50 meV left. The size correction (after Kumagai and Oba) uses a static permittivity of 7 to 35 by axis.", "I₂ is taken as no richer than at 1000 K and 1 bar, and all else is at 0 K."], "caution": "Some of these results are doubtful; see the notes after them.", "structure": {"cell": {"a": 4.47, "c": 32.493}, "sites": [["La", "6c", 0, 0, 0.3851], ["Ge", "3a", 0, 0, 0], ["I", "6c", 0, 0, 0.2183]], "relaxed_in": "r²SCAN+rVV10", "starting_structure": "a measured one from the Crystallography Open Database"}, "values": {"host_band_gap_eV": 0.7, "stable_charges": [2, 1, 0, -1], "further_charges_may_be_stable": true, "transition_levels": [{"charges": "+2/+1", "above_valence_band_eV": 0.19, "below_conduction_band_eV": 0.51}, {"charges": "+1/0", "above_valence_band_eV": 0.36, "below_conduction_band_eV": 0.34}, {"charges": "0/-1", "above_valence_band_eV": 0.45, "below_conduction_band_eV": 0.25}], "formation_energy_with_fermi_level_at_valence_band_top_eV": {"+2": 1.8, "+1": 2.0, "0": 2.35, "-1": 2.8}, "formation_energy_with_fermi_level_in_mid_gap_eV": 2.35, "growth_for_these_energies": {"favours_the_defect": "most", "chemical_potentials_from_elements_at_0_K_eV": {"V": -0.49, "La": -1.77}, "in_equilibrium_with": ["solid LaI₃ from the Materials Project", "solid La₅Ge₅I₃ (structure by analogy)", "solid V₅Ge₃ from the Materials Project"]}, "unpaired_electrons": {"+2": 0, "+1": 1, "0": 2, "-1": 3}, "capture_of_a_carrier": {"charge_before": 0, "captures": "hole", "zero_phonon_line_eV": 0.36, "relaxation_energy_eV": 0.21, "mean_phonon_energy_meV": 17, "huang_rhys_factor": 12.6, "classical_barrier_to_nonradiative_capture_eV": 0.02, "emission_peak_if_radiative_eV": null, "emission_width_at_300_K_eV": null}}, "ground_state": {"method": "r²SCAN+rVV10", "program": "our DFT code", "energy_above_hull_meV_per_atom": 0, "magnetic_order": "none"}, "notes_on_the_results": {"notes": ["Aligned by the mean electrostatic potential, HSE06's valence-band top lies 0.10 eV below r²SCAN+rVV10's, and its conduction-band bottom 0.02 eV above r²SCAN+rVV10's, whose gap is 0.58 eV with the supercell's settings. These values leave out spin–orbit coupling, which narrows the ground state's gap by 0.08 eV. Unless it is said below, a deep level stays put while those edges move, so its depth changes by that edge's shift.", "At a charge of +2, it has 3 Ge at 2.50 Å and 3 I at 3.19 Å, where La had 3 Ge at 3.08 Å and 3 I at 3.30 Å, and lies 0.6 Å off the site. At a charge of +1, with one unpaired electron and 74% of the atoms' spin on one V, it has 3 Ge at 2.60 to 2.65 Å and 3 I at 3.23 to 3.27 Å, where La had 3 Ge at 3.08 Å and 3 I at 3.30 Å, and lies 0.6 Å off the site. At a charge of 0, with two unpaired electrons and 82% of the atoms' spin on one V, it has 3 Ge at 2.69 to 2.78 Å and 3 I at 3.18 to 3.27 Å, where La had 3 Ge at 3.08 Å and 3 I at 3.30 Å, and lies 0.5 Å off the site. At a charge of −1, with three unpaired electrons and 88% of the atoms' spin on one V, it has 3 Ge at 2.79 to 2.82 Å and 3 I at 3.20 to 3.24 Å, where La had 3 Ge at 3.08 Å and 3 I at 3.30 Å, and lies 0.5 Å off the site.", "At a charge of 0 the defect can capture a hole from the valence-band top, which frees 0.36 eV. The atoms then move, by 2.3 amu^½ Å in mass-weighted distance, and give 0.21 eV to phonons, so the emission peaks at 0.14 eV. Of that relaxation, 0.09 eV is the correction for the cell's size, mostly for the ions' polarisation beyond it. The motion and its forces are only those within the cell. By the forces that set off that motion, the phonons' mean energy is 17 meV, and so the Huang–Rhys factor is 13. That makes the band 0.14 eV wide at half its height in the cold, and 0.25 eV at 300 K. The two states' parabolas cross 0.02 eV up, which is the classical barrier to capture without light. Any error in HSE06's gap passes into these energies. Stiff modes rule the phonons' mean energy, so the Huang–Rhys factor is a lower bound. This isn't the light of a transition within V's own d or f shells, which wasn't calculated. By these energies so much of what the capture frees goes to phonons that it would hardly give light, so its peak and width are only for information. In our tests in GaN, this method's emission peaks were 0.15 to 0.9 eV too low.", "Where V has a partly filled d or f shell, its levels are less sure, since r²SCAN misplaces such a shell. At a charge of −2 a state with two unpaired electrons lay lowest in PBEsol, but had some of its charge in a band. So the one that was kept, with no unpaired electrons, may be an excited state, and that charge more stable than it seems. Much of the conduction-band bottom lies on La, whose 4f levels r²SCAN+rVV10 misplaces, so the defect's levels are less sure than usual. That near the valence-band top, and at so high a charge, (+2/+1) may not lie in the gap at all, given the error of the correction for the cell's size.", "With the Fermi level at the valence-band top, the formation energy is 4.75 eV at a charge of −2. By these runs that charge is never stable, and in a larger cell the defect may not keep it.", "The charges +1 and 0 are stable by 0.08 eV at most, which is within this method's error, so they may not all be stable. Only the nearest neighbours are listed, so longer bonds may be left out.", "The remaining notes are on the crystal's structure and ground state.", "At its size, the gap in r²SCAN+rVV10 is typically 20 to 40% too narrow, by our tests, and can be under half the real one."]}, "run_times": {"this_property": ["Our DFT code, r²SCAN single point, 2 runs (5 atoms): 6 s (50 k-points) and 8 s (338 k-points) on 4 vCPUs (AMD EPYC).", "Our DFT code, r²SCAN single point with band energies, 2 runs (5 atoms, 121 k-points): 9 s (bands at 95 k-points) and 9 s (bands at 34 k-points) on 4 vCPUs (AMD EPYC).", "Our DFT code, HSE06 single point with band energies (5 atoms, 100 k-points, bands at 3 k-points): 80 s on 16 vCPUs (Intel Xeon).", "Our DFT code, r²SCAN single point with band energies (5 atoms, 98 k-points, bands at 4 k-points): 9 s on 4 vCPUs (Intel Xeon).", "Our DFT code, r²SCAN DFPT Γ-point phonons, permittivity and Born charges with their ground state (5 atoms, 338 k-points, further k-points of its own for the field's response): 88 s on 16 vCPUs (Intel Xeon).", "pydefect, finite-size charge corrections, 28 runs: 2 to 4 s each on 4 vCPUs, summing to 70 s.", "Its runs, timed or not, include those on the perfect crystal, and any on an element, but not those behind its hull of competing phases."]}}